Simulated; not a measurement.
{"formula": "Cs3Na2I3Br2", "space_group": "I4/mmm", "property": "electric field gradients and quadrupole couplings", "method": {"name": "r²SCAN+rVV10", "program": "dft", "known_error": "In our tests on 74 crystals, 83 quadrupole couplings of various elements lay typically 10% from the measured ones, and within 25% four times in five, though small ones can be far off."}, "notes": ["The gradients are for atoms at rest. Vzz is the tensor's principal value of largest size. A coupling is the size of eQVzz/h, for the isotope's tabulated quadrupole moment Q (Stone, IAEA, INDC(NDS)-0833, 2021). A site's number counts its element's sites in the structure's order.", "Spin–orbit coupling is left out, which can move the gradients at and beside I. In our tests it moved some heavy elements' by next to nothing, and Bi's in Bi₂Se₃ by over half.", "The remaining notes are on the crystal's structure and ground state.", "The gap of a halide in r²SCAN+rVV10 is typically 25 to 35% too narrow, by our tests.", "With spin–orbit coupling a gap in r²SCAN+rVV10 is usually too narrow, so it needn't be nearer the real one than the gap without."], "structure": {"cell": {"a": 5.483, "c": 29.711}, "sites": [["Cs", "2a", 0, 0, 0], ["Cs", "4e", 0, 0, 0.3634], ["Na", "4e", 0, 0, 0.2245], ["I", "2b", 0, 0, 0.5], ["I", "4e", 0, 0, 0.1241], ["Br", "4d", 0, 0.5, 0.25]], "relaxed_in": "r²SCAN+rVV10", "starting_structure": "a calculated one from the Alexandria database"}, "values": {"sites": {"Cs1": {"Vzz_1e21_V_per_m2": -1.4, "asymmetry": 0.0, "isotope": "133Cs", "quadrupole_coupling_size_MHz": 0.117, "highest_NQR_line_MHz": 0.025}, "Cs2": {"Vzz_1e21_V_per_m2": 4.31, "asymmetry": 0.0, "isotope": "133Cs", "quadrupole_coupling_size_MHz": 0.357, "highest_NQR_line_MHz": 0.077}, "Na": {"Vzz_1e21_V_per_m2": 0.46, "asymmetry": 0.0, "isotope": "23Na", "quadrupole_coupling_size_MHz": 1.15, "highest_NQR_line_MHz": 0.575}, "I1": {"Vzz_1e21_V_per_m2": 3.15, "asymmetry": 0.0, "isotope": "127I", "quadrupole_coupling_size_MHz": 52.4, "highest_NQR_line_MHz": 15.7}, "I2": {"Vzz_1e21_V_per_m2": 0.18, "asymmetry": 0.0, "isotope": "127I", "quadrupole_coupling_size_MHz": 3.0, "highest_NQR_line_MHz": 0.899}, "Br": {"Vzz_1e21_V_per_m2": 0.26, "asymmetry": 0.0, "Vzz_axis": "along c", "isotope": "79Br", "quadrupole_coupling_size_MHz": 1.96, "highest_NQR_line_MHz": 0.982}}}, "ground_state": {"method": "r²SCAN+rVV10", "program": "dft", "energy_above_hull_meV_per_atom": 61, "magnetic_order": "none"}, "notes_on_the_results": {"notes": ["By Löwdin's projections, Br's p orbital along the axis of Vzz holds 1.91 electrons, and the two across it 1.90 each on average. These counts move charge from anions to cations, so they compare only between sites with like neighbours, and to about 0.03 electron. In our tests an imbalance of under 0.2 electron followed the gradient poorly."]}, "run_times": {"this_property": ["r²SCAN+rVV10 single point with electric field gradients (10 atoms, 100 k-points): 25 s on 4 vCPUs (Intel Xeon).", "r²SCAN+rVV10 single point (10 atoms, 100 k-points): 28 s on 4 vCPUs (Intel Xeon).", "Together these used 3.5 vCPU-minutes."]}}